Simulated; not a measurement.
{"formula": "Li2CuRhF8", "space_group": "Cmmm", "property": "electric field gradients and quadrupole couplings", "method": {"name": "r²SCAN+U (U = 3 eV on Cu)", "program": "dft", "known_error": "In our tests on 74 crystals, none a known magnet or with a U, 83 quadrupole couplings lay typically 10% from the measured ones, but small ones can be far off, and in four salts with nearly degenerate d orbitals Fe's Mössbauer splittings were mostly 1.6 to 3 times too large."}, "notes": ["The gradients are for atoms at rest. Vzz is the tensor's principal value of largest size. A coupling is the size of eQVzz/h, for the isotope's tabulated quadrupole moment Q (Stone, IAEA, INDC(NDS)-0833, 2021). A site's number counts its element's sites in the structure's order.", "The gradients are those of the magnetic state, whose order, uneven filling of the orbitals or slight distortion can give a site a gradient or an asymmetry that the structure's symmetry forbids. Where it makes a site's atoms differ, the largest is given. An NQR line leaves out the hyperfine field of that order, which would split it.", "The remaining notes are on the crystal's structure and ground state.", "r²SCAN+U can choose the wrong magnetic order, or give one to a crystal that really has none.", "Where Cu is beyond divalent, the gap and the moments can be false: r²SCAN with a U gave both to LaCuO₃, whose films are paramagnetic metals (Wang et al., arXiv:2504.07369, 2025)."], "caution": "The crystal's structure or ground state is in some doubt; see the notes after the results.", "values": {"sites": {"Li": {"Vzz_1e21_V_per_m2": 0.058, "asymmetry": 0.4, "isotope": "7Li", "quadrupole_coupling_size_MHz": 0.056, "highest_NQR_line_MHz": 0.029}, "Cu": {"Vzz_1e21_V_per_m2": 20.9, "asymmetry": 0.24, "Vzz_axis": "along a (towards a neighbouring F)", "isotope": "63Cu", "quadrupole_coupling_size_MHz": 111, "highest_NQR_line_MHz": 56.0}, "Rh": {"Vzz_1e21_V_per_m2": -20.1, "asymmetry": 0.36}, "F1": {"Vzz_1e21_V_per_m2": 9.93, "asymmetry": 0.27}, "F2": {"Vzz_1e21_V_per_m2": 15.4, "asymmetry": 0.38}, "F3": {"Vzz_1e21_V_per_m2": 16.1, "asymmetry": 0.33}}}, "structure": {"cell": {"a": 6.306, "b": 6.634, "c": 6.307}, "sites": [["Li", "4k", 0, 0, 0.2283], ["Cu", "2b", 0.5, 0, 0], ["Rh", "2c", 0.5, 0, 0.5], ["F", "4g", 0.2067, 0, 0], ["F", "4h", 0.2009, 0, 0.5], ["F", "8n", 0, 0.3058, 0.2715]], "relaxed_in": "r²SCAN+U (U = 3 eV on Cu)", "starting_structure": "a calculated one from the Alexandria database"}, "ground_state": {"method": "r²SCAN+U", "program": "dft", "energy_above_hull_meV_per_atom": 22, "magnetic_order": "antiferromagnetic", "kind_of_order_is_decided_in_this_method": false}, "notes_on_the_results": {"notes": ["By Löwdin's projections, Cu's d orbitals hold 9.16 electrons, and dxy + dx²−y² − (dxz + dyz)/2 − dz² is +0.78, with z along the axis of Vzz. These counts move charge from anions to cations, so they compare only between sites with like neighbours, and to about 0.03 electron. A positive imbalance makes Vzz more positive, but uneven p orbitals, which aren't counted, often outweigh it.", "The remaining notes are on the crystal's structure and ground state.", "The magnetic order is undecided, since the lowest states are too close to rank with confidence.", "The gap depends on the order: in r²SCAN+U and on the same k-points, another state, with a net moment of 2.0 μB per formula unit, has a gap that is 0.08 eV narrower.", "The electrons with a U may settle in several states, and this is the lowest that a search found in this cell.", "The crystal has moments on Rh, which has no U, and in our tests on such compounds the gap in r²SCAN+U was typically a third of HSE06's.", "The ground state leaves out spin–orbit coupling, which is strong on Rh, and can change or remove the moments, and with them the order and any gap."]}, "run_times": {"this_property": ["r²SCAN+U single point with electric field gradients (24 atoms, 144 k-points, spin-polarised): 32 s on 16 vCPUs (Intel Xeon).", "r²SCAN+U single point (24 atoms, 144 k-points, spin-polarised): 29 s on 16 vCPUs (Intel Xeon).", "Together these used 16 vCPU-minutes."]}}